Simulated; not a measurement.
{"material": "amorphous SiO₂/largely crystalline HfO₂ with an oxide layer of 75% Y and 25% Li", "family": "dipole layers between amorphous silica and largely crystalline hafnia", "design": {"dopant": "Li", "codopant": "Y", "share": 75}, "added_cations_1e14_per_cm2": {"Li": 1.81, "Y": 5.44}, "method": "Learned potentials made this structure. NEP89 quenched the two films, and PET-MAD relaxed them, and then, with every mass set to 25 u, melted the middle of the stack at 5000 K, held it at 3200 K for 4.5 ps, cooled it to 1400 K in 9 ps and then to 100 K, and relaxed it. r²SCAN at 500 eV (PAW, Γ point, dipole correction) then relaxed it for up to 12 steps, towards 0.12 eV/Å. Atoms tagged 0 stayed where the potentials put them, and those tagged 2 moved as one body. The undoped stacks' and crystalline oxides' values were calculated beforehand in the DFT code, with the same PAW files. A threshold shift is the vacuum step of a blank, which is the same stack with a layer of HfO₂, less this stack's.", "check_against_measurements": "This method missed its check: for six elements, differences between mean shifts were 0.32 V off, where 0.25 was allowed and predicting no change gives 0.44. That supports a large change's direction, and not its size. The other quantities are unchecked. No measured shift was compared for Li. Measured with Y alone, in other stacks: −0.14 V for 0.1 nm of its oxide, and −0.22 V for 0.7 nm (Zheng et al., IEEE Transactions on Electron Devices, 2022).", "limits": "There is no silicon channel, gate metal or fixed charge, and the layer was put at the interface by hand. The potentials have no explicit long-range electrostatics. PET-MAD's energies favour large dipoles more than r²SCAN's do, so it probably exaggerates differences between layers. The slab's free faces can set its gap. The melt's height is fixed by an assumed volume for each oxide, which the added thickness mostly repeats.", "note": "This is one small glass. Its step scatters from glass to glass by 0.6 to 1.2 V, depending on the layer, so only the mean of many is a prediction. A state's shares are as the DFT code divides it among the atoms, and another division would give other shares.", "zero_of_the_shifts": "The blank only adds HfO₂ to HfO₂, which should shift nothing, yet its vacuum step lies 0.26 ± 0.05 V from that of the stack with no layer, for an unknown cause. So the zero of these shifts is unsure by about that much, and those from the blank were mostly more negative than the measured ones.", "threshold_shift_of_all_cells_V": {"mean": -0.529, "standard_error": 0.073, "cells": 128, "mean_from_the_stack_with_no_layer": -0.265}, "r2SCAN": {"vacuum_step_hafnia_less_silica_eV": -1.104, "slab_gap_eV": 4.291, "highest_filled_state_shares": {"O": 0.94, "Si": 0.0, "Hf": 0.05, "Y": 0.01, "Li": 0.0}, "lowest_empty_state_shares": {"O": 0.39, "Si": 0.0, "Hf": 0.6, "Y": 0.0, "Li": 0.0}, "threshold_shift_V": 0.33, "largest_force_left_eV_per_angstrom": 0.094, "dopants": {"Li": {"effective_coordination_number": 3.17, "oxygen_bond_angstrom": 2.009, "share_of_its_oxygens_on_Si": 0.71, "share_of_its_oxygens_on_Hf": 0.29}, "Y": {"effective_coordination_number": 5.34, "oxygen_bond_angstrom": 2.244, "share_of_its_oxygens_on_Si": 0.41, "share_of_its_oxygens_on_Hf": 0.66}}, "Si_O_Si_bridges": 41, "oxygens_on_one_Si": 14, "O_O_bonds": 0}, "structure_from_the_learned_potentials": {"cell_angstrom": [10.5, 10.5, 28.0], "elements": "O O O O O O Si O O O O Si O Si O O O O O O Si Si O O O Si O O Si Si O O Si O O O Si Si O O O Si O Si O Si O O O O O Si Si Si O O Si Si O Si O Si O Si O O O Si O O O Si O O O Hf O O O Hf Hf Hf O O O Hf Hf O O O O O O O O O O O Hf O O Hf O Hf O Hf O O Hf Hf O O Hf O O Hf Hf Hf O O O O O Hf Hf Hf O O O O O O Hf O O O Hf Hf O O Hf Hf O O Y O Li Li O Y O O O Y O Y Y O Y O O O", "tags": "100011010110110101000100011010111101001101001011100110001101101100100010121122221211212212122221111112212112212121122112222121111212211211122212111111111111111111", "positions_angstrom": [[0.417, 5.777, 15.397], [0.661, 9.747, 8.055], [6.392, 0.08, 5.791], [7.056, 6.276, 7.68], [7.492, 2.584, 11.62], [8.806, 5.782, 9.618], [3.548, 4.322, 8.302], [3.637, 9.915, 11.873], [1.014, 5.761, 5.432], [1.427, 9.455, 10.581], [5.341, 8.269, 13.103], [2.032, 4.522, 5.731], [3.024, 7.43, 11.206], [6.781, 10.289, 9.752], [0.21, 8.219, 5.937], [8.909, 2.101, 9.325], [8.786, 9.761, 6.78], [3.394, 5.391, 9.525], [6.623, 9.384, 8.205], [3.448, 2.837, 8.95], [7.683, 5.137, 8.611], [5.229, 9.556, 12.144], [4.848, 4.446, 7.333], [6.923, 8.059, 5.855], [3.56, 4.6, 5.08], [10.39, 5.593, 9.262], [5.882, 9.311, 10.664], [0.083, 6.417, 7.844], [1.514, 10.39, 9.28], [8.781, 2.547, 7.805], [8.146, 0.068, 10.789], [10.015, 2.131, 11.54], [2.396, 8.841, 11.761], [5.793, 0.4, 12.828], [0.452, 0.403, 5.677], [4.984, 3.081, 11.322], [10.4, 6.648, 6.234], [6.131, 1.59, 6.358], [0.926, 6.284, 10.278], [8.735, 0.963, 13.377], [1.228, 3.154, 5.282], [7.487, 0.339, 17.753], [7.602, 1.926, 6.917], [0.953, 1.858, 6.244], [1.668, 8.692, 13.175], [5.069, 4.354, 5.726], [0.242, 3.979, 9.542], [6.242, 1.347, 9.693], [6.361, 5.259, 13.187], [2.431, 1.623, 6.853], [10.278, 2.245, 7.298], [10.372, 2.463, 9.994], [6.327, 2.817, 10.493], [3.51, 1.493, 8.045], [5.62, 2.829, 5.406], [5.017, 1.381, 7.511], [8.544, 1.363, 11.8], [7.508, 4.676, 14.075], [8.871, 6.285, 5.747], [2.458, 5.973, 10.762], [0.991, 1.396, 9.589], [7.275, 6.494, 6.089], [9.172, 4.727, 13.652], [9.509, 6.041, 14.664], [2.263, 4.556, 7.343], [8.531, 4.134, 7.673], [6.707, 4.119, 9.504], [10.399, 9.663, 6.61], [6.222, 5.468, 5.334], [3.064, 0.186, 8.854], [9.651, 7.477, 14.017], [7.186, 9.444, 6.67], [5.988, 10.222, 17.87], [4.031, 10.226, 22.908], [2.013, 6.817, 17.198], [9.381, 7.98, 18.843], [9.267, 2.58, 20.907], [7.527, 7.786, 22.863], [7.533, 10.229, 22.911], [5.778, 3.827, 22.491], [5.516, 3.076, 18.639], [7.53, 1.169, 21.386], [3.741, 4.684, 15.155], [9.251, 4.2, 17.052], [4.029, 2.533, 22.858], [0.66, 0.166, 17.489], [4.033, 6.414, 21.385], [9.28, 0.05, 21.097], [2.321, 9.452, 17.071], [4.028, 4.977, 22.916], [0.589, 1.405, 19.291], [2.273, 2.573, 20.905], [0.534, 4.973, 22.92], [9.275, 7.827, 20.905], [5.782, 0.05, 21.093], [7.508, 3.934, 18.852], [0.515, 9.187, 18.875], [5.809, 7.158, 16.775], [2.291, 2.896, 18.85], [8.448, 9.552, 18.03], [5.679, 4.692, 17.287], [5.783, 9.078, 22.483], [5.776, 2.577, 20.902], [5.365, 8.407, 15.09], [7.528, 4.978, 22.92], [9.323, 2.824, 18.733], [3.932, 4.025, 19.168], [0.524, 2.531, 22.861], [9.277, 3.828, 22.495], [3.964, 5.874, 16.805], [5.782, 5.298, 21.101], [3.993, 1.492, 19.229], [7.53, 6.417, 21.39], [3.971, 6.746, 18.95], [1.069, 2.924, 14.665], [2.284, 9.075, 22.483], [0.534, 6.411, 21.388], [3.975, 0.249, 17.51], [3.651, 7.298, 15.357], [2.289, 7.822, 20.898], [7.523, 2.535, 22.863], [4.037, 7.784, 22.856], [9.282, 5.301, 21.108], [2.329, 8.082, 18.782], [4.03, 1.164, 21.383], [0.512, 5.415, 17.521], [2.273, 4.227, 17.171], [3.876, 9.347, 19.006], [0.532, 6.647, 19.268], [0.539, 7.782, 22.855], [4.834, 2.125, 16.854], [2.282, 5.295, 21.098], [9.281, 9.08, 22.488], [7.555, 6.782, 19.153], [7.081, 9.376, 15.106], [0.532, 10.222, 22.914], [7.551, 5.479, 17.489], [2.834, 2.922, 15.535], [0.493, 3.98, 19.011], [2.278, 0.047, 21.094], [0.529, 1.163, 21.388], [2.28, 3.827, 22.491], [4.502, 10.135, 15.584], [5.783, 7.826, 20.898], [8.963, 9.478, 14.321], [9.955, 1.745, 17.128], [0.976, 4.11, 13.097], [4.265, 1.472, 12.251], [9.353, 6.767, 17.291], [9.416, 2.516, 15.203], [0.026, 9.781, 15.771], [7.294, 3.213, 14.684], [7.671, 1.351, 19.06], [5.972, 1.268, 14.855], [4.045, 2.374, 14.002], [1.55, 8.046, 15.219], [4.398, 4.386, 12.986], [2.472, 4.963, 12.03], [5.719, 8.179, 18.753], [7.933, 5.792, 15.319], [2.266, 1.542, 17.157], [7.657, 1.164, 16.375]]}, "structure_after_r2SCAN": {"cell_angstrom": [10.5, 10.5, 28.0], "elements": "O O O O O O Si O O O O Si O Si O O O O O O Si Si O O O Si O O Si Si O O Si O O O Si Si O O O Si O Si O Si O O O O O Si Si Si O O Si Si O Si O Si O Si O O O Si O O O Si O O O Hf O O O Hf Hf Hf O O O Hf Hf O O O O O O O O O O O Hf O O Hf O Hf O Hf O O Hf Hf O O Hf O O Hf Hf Hf O O O O O Hf Hf Hf O O O O O O Hf O O O Hf Hf O O Hf Hf O O Y O Li Li O Y O O O Y O Y Y O Y O O O", "tags": "100011010110110101000100011010111101001101001011100110001101101100100010121122221211212212122221111112212112212121122112222121111212211211122212111111111111111111", "positions_angstrom": [[0.404, 5.518, 15.124], [0.661, 9.747, 8.055], [6.392, 0.08, 5.791], [7.056, 6.276, 7.68], [7.498, 2.518, 11.564], [8.796, 5.785, 9.621], [3.548, 4.322, 8.302], [3.654, 9.876, 11.774], [1.014, 5.761, 5.432], [1.395, 9.464, 10.552], [5.323, 8.116, 12.913], [2.032, 4.522, 5.731], [3.023, 7.425, 11.135], [6.798, 10.242, 9.702], [0.21, 8.219, 5.937], [8.916, 2.098, 9.318], [8.786, 9.761, 6.78], [3.395, 5.398, 9.508], [6.623, 9.384, 8.205], [3.448, 2.837, 8.95], [7.683, 5.137, 8.611], [5.23, 9.444, 12.021], [4.848, 4.446, 7.333], [6.923, 8.059, 5.855], [3.56, 4.6, 5.08], [10.376, 5.598, 9.26], [5.897, 9.226, 10.56], [0.083, 6.417, 7.844], [1.512, 10.405, 9.264], [8.781, 2.547, 7.805], [8.176, 0.002, 10.698], [10.018, 2.078, 11.51], [2.394, 8.83, 11.684], [5.847, 0.265, 12.69], [0.452, 0.403, 5.677], [4.971, 2.962, 11.208], [10.4, 6.648, 6.234], [6.131, 1.59, 6.358], [0.906, 6.3, 10.265], [8.723, 0.827, 13.263], [1.228, 3.154, 5.282], [7.457, 0.09, 17.504], [7.602, 1.926, 6.917], [0.953, 1.858, 6.244], [1.663, 8.682, 13.084], [5.069, 4.354, 5.726], [0.236, 3.986, 9.544], [6.284, 1.298, 9.624], [6.346, 5.105, 12.942], [2.431, 1.623, 6.853], [10.278, 2.245, 7.298], [10.38, 2.464, 9.979], [6.342, 2.759, 10.426], [3.51, 1.493, 8.045], [5.62, 2.829, 5.406], [5.017, 1.381, 7.511], [8.548, 1.289, 11.712], [7.508, 4.494, 13.794], [8.871, 6.285, 5.747], [2.437, 5.972, 10.726], [1.005, 1.416, 9.557], [7.275, 6.494, 6.089], [9.16, 4.535, 13.354], [9.512, 5.837, 14.381], [2.263, 4.556, 7.343], [8.531, 4.134, 7.673], [6.715, 4.089, 9.48], [10.399, 9.663, 6.61], [6.222, 5.468, 5.334], [3.064, 0.186, 8.854], [9.711, 7.251, 13.711], [7.186, 9.444, 6.67], [5.958, 9.99, 17.638], [4.003, 9.959, 22.63], [1.991, 6.556, 16.944], [9.357, 7.72, 18.566], [9.239, 2.312, 20.628], [7.499, 7.519, 22.584], [7.505, 9.962, 22.632], [5.75, 3.56, 22.212], [5.477, 2.84, 18.388], [7.502, 0.902, 21.107], [3.688, 4.472, 14.956], [9.217, 3.954, 16.784], [4.0, 2.266, 22.579], [0.628, -0.09, 17.223], [4.005, 6.146, 21.106], [9.252, -0.218, 20.818], [2.306, 9.203, 16.803], [4.0, 4.709, 22.638], [0.572, 1.141, 19.019], [2.245, 2.306, 20.627], [0.505, 4.706, 22.642], [9.247, 7.56, 20.626], [5.754, -0.217, 20.815], [7.477, 3.694, 18.578], [0.496, 8.922, 18.598], [5.853, 6.882, 16.559], [2.244, 2.636, 18.586], [8.408, 9.306, 17.805], [5.65, 4.432, 17.027], [5.755, 8.811, 22.204], [5.748, 2.31, 20.624], [5.427, 8.182, 14.891], [7.5, 4.711, 22.642], [9.276, 2.577, 18.463], [3.887, 3.779, 18.901], [0.495, 2.264, 22.582], [9.249, 3.561, 22.216], [3.967, 5.649, 16.587], [5.754, 5.03, 20.822], [3.961, 1.243, 18.958], [7.502, 6.149, 21.112], [3.961, 6.503, 18.684], [1.035, 2.709, 14.438], [2.256, 8.808, 22.205], [0.506, 6.143, 21.109], [3.948, -0.004, 17.25], [3.69, 7.095, 15.164], [2.261, 7.555, 20.62], [7.495, 2.268, 22.585], [4.009, 7.517, 22.578], [9.253, 5.034, 20.83], [2.304, 7.83, 18.517], [4.002, 0.897, 21.104], [0.482, 5.153, 17.259], [2.225, 3.968, 16.936], [3.852, 9.09, 18.74], [0.5, 6.384, 18.995], [0.51, 7.514, 22.576], [4.779, 1.901, 16.603], [2.254, 5.028, 20.819], [9.253, 8.813, 22.21], [7.542, 6.523, 18.885], [7.208, 8.996, 14.94], [0.503, 9.955, 22.635], [7.511, 5.252, 17.208], [2.788, 2.692, 15.306], [0.445, 3.721, 18.75], [2.25, -0.22, 20.816], [0.501, 0.896, 21.109], [2.251, 3.56, 22.212], [4.571, 9.909, 15.356], [5.755, 7.559, 20.62], [9.003, 9.249, 14.018], [9.929, 1.493, 16.869], [0.927, 4.006, 12.981], [4.258, 1.342, 12.091], [9.341, 6.525, 17.008], [9.383, 2.322, 14.982], [-0.013, 9.489, 15.549], [7.266, 3.067, 14.471], [7.645, 1.1, 18.81], [5.932, 1.164, 14.674], [4.026, 2.198, 13.79], [1.549, 7.81, 15.021], [4.362, 4.265, 12.838], [2.434, 4.94, 11.97], [5.72, 7.947, 18.504], [7.945, 5.606, 15.035], [2.231, 1.282, 16.88], [7.608, 0.942, 16.147]]}, "run_times": ["melt and quench of 2 cells with the learned potential PET-MAD, 64 runs (162 atoms): 1,920 to 5,790 s each on 4 vCPUs (AMD EPYC, Intel Xeon).", "r²SCAN relaxation, 128 runs (162 atoms): 92 to 1,271 s each on 16 vCPUs (AMD EPYC, Intel Xeon).", "HSE06 single point, 4 runs (162 atoms): 438 to 804 s each on 16 vCPUs (AMD EPYC, Intel Xeon)."]}